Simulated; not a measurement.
{"fragment": "RuF", "formula": "RuF", "covered_by": "B*, 24 in the cell, or 23.6 a nm²", "face": "Ru(0001)", "about": "Part of a network of reactions for the thermal atomic layer deposition of Ru on itself. The slab was cut from the crystal at rev-vdW-DF2's lattice (a = 2.711, c = 4.276 Å), and is 6.4 Å thick, with its lowest 50% of atoms held. In rev-vdW-DF2's tests of this slab with Cl, CO and an adatom, a finer k-mesh than the energies' moved an energy of adsorption by up to 0.01 eV (0.5%), a wider cell (where the site was the same) by 0.01 eV (0.6%), and more held layers by 0.07 eV (3.3%), where the percentages are of those energies' mean size.", "method": "Plane-wave PAW DFT in our DFT code. rev-vdW-DF2 made the structures and vibrations, from starts that learned potentials proposed, and r²SCAN+rVV10, optB88-vdW and RPBE are single points on those structures. optB88-vdW is close kin to rev-vdW-DF2, so their agreement shows little. RPBE has no dispersion, so it binds large fragments too weakly, to the slab and to each other. A star marks what is adsorbed. Energies are electronic, with no zero-point energy unless they say so. PET-MAD ran with D3 dispersion. The slab is Ru64, with its lowest 32 atoms held, in a cell of 1.02 nm² by 25 Å, with a dipole correction. Its k-mesh is 2×2 shifted for structures and 3×3 shifted for energies, which are extrapolated from a Gaussian smearing of 0.2 eV. Each energy had a search for lower electronic states. rev-vdW-DF2's also tested for a magnet, and the other methods have spin only where it found one. In a bond or a structure the slab's atoms are marked (s) and the layer's (l), and z is from the slab's highest atom under the layer alone. Atoms count as bonded within 1.22 times the sum of their covalent radii plus 0.1 Å, and hollows of different stacking aren't told apart. Wavenumbers are with the slab held still, so by the reduced mass the stretch of a bond to one of its atoms is too low, by up to about half where that atom is much the lighter. The layer is held still too, so the stretch of a heavy atom's bond to one of its light atoms can be several times too low. The layer serves as the surface. Its atoms stay near their places in the lowest arrangement found in which all touch the slab, and none of the slab's moves by over about 1.8 Å. Each energy is taken against that layer alone. Whatever the equation names is added to the whole layer. Whether such a layer would form, or last at a process's temperature, isn't tested here.", "the_layer_alone_in_rev-vdW-DF2": {"copies_by_their_bonds": {"B to 3 Ru": 14, "B to 2 Ru": 7, "B to 1 Ru": 3}, "contacts_of_bonding_length_between_copies": {"B–B": 40}}, "known_errors": ["Against 9 binding energies of H, O and small molecules on Ru, Rh and Ir, derived from measurements, the mean absolute error was 0.33 eV (29% of the mean size) in rev-vdW-DF2, 0.49 (43%) in r²SCAN+rVV10, 0.33 (29%) in optB88-vdW and 0.29 (25%) in RPBE. In rev-vdW-DF2, all of them were too strong. RPBE's error is mostly that of NH₃ and two alkanes, which it binds too weakly or not at all. In rev-vdW-DF2, 7 differences between them of over 0.2 eV (0.61 on average) were 25% off, and 100% had the right sign. So rev-vdW-DF2 missed our pass mark (0.2 eV and 25%, with differences under 50% off and 85% right in sign). Trends between faces are barely tested. No measured case had a halogen, a precursor or a large ligand, or was on Mo or a compound.", "In all 26 whole reactions that were checked against tabulated enthalpies (of metal halides, carbonyls and RuO₄), all four methods put the way from the gaseous precursor to the film too far uphill, by a mean 1.6 to 1.9 eV a molecule (47% to 57% of the mean size). Their spread doesn't show this error, and how it's shared among the steps is unknown.", "That check is of clean faces. Among spectators only two values were checked, water's binding among O on Ru and CO's barrier to burning among O on Rh (with 0.44 of a layer, against the measured 0.5), and the mean absolute error was 0.18 eV (20% of the mean size) in rev-vdW-DF2, 0.33 (37%) in r²SCAN+rVV10, 0.18 (21%) in optB88-vdW and 0.27 (30%) in RPBE. These are too few for a pass.", "A lower arrangement may exist. A fragment that is no step's reactant has seldom had such a start.", "Of 161 random states and tops on covered faces, a search twice as long from another seed found one lower by over 0.1 eV for 29 (18%), by 1.12 eV at most, and only a higher one for 25. It found one for 1 of the 2 that had none.", "In 14 random cases with no spin in the narrower cells, VASP's r²SCAN+rVV10 gave the saddles' heights over their two ends within 0.008 eV of this program's on average (1.0% of their mean size), and 0.04 eV at worst."], "search": "The learned potential PET-MAD relaxed 40 starts, and then 16 changes to the lowest. Another learned potential relaxed the lowest again, with more starts. DFT relaxed 5 of the proposed structures.", "reaction": "Ru(solid) + HF(g) → RuF* + 0.5 H2(g)", "its_energy_eV": {"covered": {"rev-vdW-DF2": -0.92, "r²SCAN+rVV10": -1.06, "optB88-vdW": -0.86, "RPBE": -0.68, "range": "0.38 eV, 43% of their mean size (0.20 eV without RPBE)", "signs": "agree"}, "clean": {"rev-vdW-DF2": 0.25, "r²SCAN+rVV10": 0.18, "optB88-vdW": 0.12, "RPBE": 0.26}}, "rise_from_the_clean_face_eV": {"rev-vdW-DF2": -1.17, "r²SCAN+rVV10": -1.24, "optB88-vdW": -0.98, "RPBE": -0.95, "range": "0.29 eV, 27% of their mean size (0.26 eV without RPBE)", "signs": "agree"}, "in_rev-vdW-DF2": {"bonded": "Ru to 6 B and 3 Ru; F to 1 B", "bonded_on_the_clean_face": "Ru to 3 Ru", "bonds_to_the_slab_Å": {"Ru1–B(l)": [2.06, 2.07, 2.17, 2.23, 2.27, 2.56], "Ru1–Ru(s)": [2.62, 2.91, 3.11], "F2–B(l)": [1.42]}, "own_bonds_Å": {"Ru1–F2": 2.33}, "bader_charge_e": -0.57, "bader_charges_e": {"Ru1": 0.25, "F2": -0.82}, "work_function_eV": {"the_layer_alone": 5.31, "with_it": 5.17}, "structure_Å": "Ru1 0.00 0.00 2.04; F2 -2.07 -0.82 2.72; Ru(s) -0.63 -1.96 -0.29; Ru(s) -1.95 0.38 -0.08; Ru(s) 0.75 0.27 -0.45; B(l) 1.87 1.01 1.60; B(l) -1.23 1.79 1.54; B(l) 0.44 1.85 1.21; B(l) 1.86 -0.84 1.71; B(l) -2.05 -1.41 1.42; B(l) 0.60 -2.13 1.51"}, "run_times": ["a search for a fragment's layers with the learned potential PET-MAD (88 atoms): 1,464 s on 16 vCPUs (AMD EPYC).", "anneals by molecular dynamics, and relaxations with a learned potential, and not DFT (88 atoms): 87 s on one shared H100.", "relaxations with a learned potential, and not DFT, 2 runs (88 to 90 atoms): 2 to 11 s each on one shared H100.", "rev-vdW-DF2 relaxation of a slab in our DFT code, 10 runs (88 to 90 atoms): 61 to 443 s each on 16 vCPUs (AMD EPYC, Intel Xeon).", "rev-vdW-DF2 single point on a slab in our DFT code, with a search for lower electronic states, 4 runs (88 to 90 atoms): 57 to 771 s each on 16 vCPUs (AMD EPYC, Intel Xeon).", "a search for a fragment's poses with the learned potential PET-MAD (90 atoms): 179 s on 16 vCPUs (Intel Xeon).", "r²SCAN+rVV10 single point on a slab in our DFT code, with a search for lower electronic states, 2 runs (88 to 90 atoms): 259 to 493 s each on 16 vCPUs (AMD EPYC, Intel Xeon).", "optB88-vdW single point on a slab in our DFT code, with a search for lower electronic states, 2 runs (88 to 90 atoms): 52 to 117 s each on 16 vCPUs (AMD EPYC, Intel Xeon).", "RPBE single point on a slab in our DFT code, with a search for lower electronic states, 2 runs (88 to 90 atoms): 62 to 123 s each on 16 vCPUs (AMD EPYC, Intel Xeon).", "rev-vdW-DF2 force constants of an adsorbate by finite differences in our DFT code (90 atoms): 283 s on 16 vCPUs (Intel Xeon)."]}